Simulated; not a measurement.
{"formula": "Mg2Rh12As7", "space_group": "P-6", "property": "Bader charges", "method": {"name": "r²SCAN, with Bader's analysis of the density", "program": "our DFT code", "known_error": "In our tests on over 100 crystals, our DFT code's and VASP's mean charges of an element differed by 0.01 e in the median, and by about 0.3 e at most, in perchlorates, where our DFT code's match a calculation with all the electrons."}, "notes": ["Sites are numbered by element in the order of the structure's list, and are given only where an element's atoms differ by 0.05 e or more.", "A Bader charge is not an oxidation state: in a salt it's usually smaller, and in an alloy it also counts how the atoms share the space.", "Our own script averages the atoms' charges, and gives any maximum of the density on a bond between two like atoms of a non-metal or metalloid to those atoms.", "Electrons between the atoms, as in an electride, count as an atom's unless the density has a maximum there."], "values": {"mean_charges_e": {"Mg": 1.65, "Rh": -0.27, "As": -0.01}, "charges_of_unlike_sites_e": {"Rh1": -0.41, "Rh2": -0.2, "Rh3": -0.41, "Rh4": -0.06, "As1": 0.1, "As2": -0.03, "As3": -0.03}, "mean_basin_volumes_Å3": {"Mg": 6.5, "Rh": 16.7, "As": 15.3}}, "structure": {"cell": {"a": 9.991, "c": 3.714}, "sites": [["Mg", "1a", 0, 0, 0], ["Mg", "1d", "1/3", "2/3", 0.5], ["Rh", "3j", 0.123, 0.4106, 0], ["Rh", "3j", 0.3962, 0.2131, 0], ["Rh", "3k", 0.0456, 0.7865, 0.5], ["Rh", "3k", 0.5266, 0.0815, 0.5], ["As", "1e", "2/3", "1/3", 0], ["As", "3j", 0.0707, 0.6214, 0], ["As", "3k", 0.2609, 0.04, 0.5]], "relaxed_in": "r²SCAN", "starting_structure": "a calculated one from the Alexandria database"}, "ground_state": {"method": "r²SCAN", "program": "our DFT code", "energy_above_hull_meV_per_atom": 42, "magnetic_order": "none"}, "run_times": {"this_property": ["Our DFT code, r²SCAN single point with Bader charges (21 atoms, 325 k-points): 45 s on 16 vCPUs (Intel Xeon)."]}}